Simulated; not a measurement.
{"formula": "NiAuAl", "space_group": "I4mm", "property": "optical response and colour of a metal", "method": {"name": "r²SCAN", "program": "dft", "known_error": "In our tests on 21 metals, its reflectance near 633 nm missed the measured one by 4 percentage points in the median, but by 19 to 28 in copper, TiN and AuAl₂, and in an earlier test by 38 in VN."}, "notes": ["The spectrum is that of independent particles, without local fields or spin–orbit coupling. The free electrons' damping isn't calculated, but taken as 0.1 eV. The transitions between bands are smeared by 0.1 eV, and their lifetimes, which would smooth peaks and dips, are left out.", "A reflectance is a flat surface's at normal incidence, and the colour is that of its mirror reflection in daylight. They and ε are means over polarisations. The film is free-standing and has that mean ε, and the sunlight is AM1.5G. The sphere is far smaller than the wavelength, and a value for a range is a mean over photon energy. The dip is the lowest clear local minimum from 390 to 750 nm, and its place is only rough.", "r²SCAN puts the filled d bands of Au too high, so any transitions from them begin too low, in a true metal by some tenths of an eV.", "The lowest plasmon is taken as the first energy at which ε₁ rises through zero with an ε₂ under 2, or under 5 if that zero is sharp. The strongest peak of energy loss can lie far higher. Over 8 eV ε₁ often grazes zero, so the plasmon can be many eV wide, and another zero could have counted. Its energy hasn't been tested against measurement."], "structure": {"cell": {"a": 3.018, "c": 9.042}, "sites": [["Ni", "2a", 0, 0, 0], ["Au", "2a", 0, 0, 0.3105], ["Al", "2a", 0, 0, 0.6283]], "relaxed_in": "r²SCAN", "starting_structure": "a calculated one from the Alexandria database"}, "values": {"unscreened_plasma_energy_of_free_electrons_eV": 6.84, "least_unscreened_plasma_energy_over_polarisations_eV": 6.18, "polarisation_of_plasmon_and_onset": "across c", "lowest_plasmon_eV": 14.4, "interband_onset_eV": null, "reflectance_percent": {"450 nm": 41, "550 nm": 54, "633 nm": 66, "650 nm": 67}, "permittivity_at_633_nm": {"ε1": -9.6, "ε2": 12}, "dip_in_reflectance": {"wavelength_nm": 480, "reflectance_percent": 38}, "interband_ε2": {"0.5 eV": 30, "0.75 eV": 21, "1 eV": 13, "1.25 eV": 17, "1.5 eV": 22, "2 eV": 11, "3 eV": 11, "5 eV": 6.5}, "plasmonic_quality_−ε1/ε2_at_633_nm": 0.8, "colour_CIELAB": {"L*": 78, "a*": 7, "b*": 15, "C*": 17}, "sunlight_absorbed_by_an_opaque_piece_percent": 35, "daylight_through_a_10_nm_film_percent": 41, "width_of_hyperbolic_range_eV": 0.0, "absorption_of_a_small_sphere_in_water_um2_per_um3": {"400 to 700 nm": 23, "700 to 1350 nm": 5.0}, "mean_interband_ε2_from_800_to_2500_nm": 20}, "ground_state": {"method": "r²SCAN", "program": "dft", "energy_above_hull_meV_per_atom": 85, "magnetic_order": "none"}, "notes_on_the_results": {"notes": ["The free electrons' plasma energy is 6.84 eV (7.1 across c and 6.2 along c). The plasmon is given for light polarised across c, where the crystal conducts best. That polarisation's ε₁ first rises through zero at 2.59 eV, but with an ε₂ of 8.7 that is too damped to count as a plasmon. The lowest zero that is sharp, or has little loss, is the plasmon at 14.40 eV.", "Up to 8 eV, the mean ε₂ of the transitions between bands has local peaks of 30 at 0.5 eV, 22 at 1.5 eV, 12 at 3.1 eV and 8.4 at 5.7 eV. For light polarised across c, the ε₂ of the transitions between bands is already over 1 at 0.3 eV, the lowest energy that is looked at, so no onset is given. A clear window, in which it stays under 1 just above the plasmon, is looked for only where the plasmon lies under 5 eV.", "Between 0.5 and 5 eV, a small sphere of it in water absorbs with its most prominent peak at 2.37 eV, where its cross-section for each volume is 32 μm² per μm³ and ε is −3.3 + 7.7i for the polarisation that absorbs most. By 5 eV that cross-section has risen further, to 64. The sphere's plasmon needs ε₁ near −3.5 and a small ε₂.", "From 1.10 eV to 1.39 eV, ε₁ is negative for one polarisation and positive for another, and that is the widest of several such stretches. But to count as hyperbolic it has to be larger in size than ε₂ in both, and no such range is 0.05 eV wide. Within that stretch it comes nearest at 1.20 eV, where ε is −26 + 16i across c and 7.9 + 22i along c."]}, "run_times": {"this_property": ["r²SCAN single point with independent-particle optics (3 atoms, 1,600 k-points, 800-point k-mesh for the optics, 40 bands, k·p interpolation between the k-points): 24 s on 4 vCPUs (AMD EPYC)."]}}